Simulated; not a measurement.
{"formula": "AgIn2AsS2", "space_group": "I-4m2", "property": "Seebeck coefficient against doping and temperature", "of": {"carriers": "holes"}, "method": {"name": "Boltzmann equation at a constant relaxation time, on HSE06's bands with spin–orbit coupling, as our own script fitted them to its levels and r²SCAN's", "program": "The DFT code and BoltzTraP2 26.3.1", "known_error": "In our tests on 16 doped crystals with gaps under 1 eV in r²SCAN, it missed 66 measured coefficients by 20 μV/K in the median, and nine in ten by under 70. Our checks add no k-points between the lines that a note describes, so a value can occasionally be off by several times what they show, above all where many bands cross near an edge, as in a supercell."}, "notes": ["Each mass is that of one parabolic band with as many holes and the same conductivity or Seebeck coefficient. Those are of the holes alone, and count the undoped crystal's own among them.", "The values without an axis are for grains of all orientations side by side.", "While one sign of carrier conducts, the coefficient depends on how the relaxation time changes with energy, and not on its length. The second set of values has scattering in proportion to the density of states, which in doped crystals missed measurements by more, nearly always falling short, and sometimes had the wrong sign.", "The highest power factor is sought among the dopings of 10¹⁷ to 10²¹ per cm³ that give the coefficient the carriers' own sign, and leave the Fermi level within 0.5 eV of the gap.", "Doping only moves the Fermi level in the static crystal's bands, which is crude at 10²¹ per cm³. Phonon drag and polarons are left out, and whether the crystal can be so doped or so heated isn't calculated.", "The remaining notes are on the crystal's structure and ground state.", "r²SCAN+rVV10 puts Cu's and Ag's filled d levels too high, so such a compound's gap is typically 0.6 to 1.1 eV too narrow, and can close."], "caution": "Some of these results are doubtful; see the notes after them.", "values": {"net_doping_per_cm3": [1e+18, 1e+19, 1e+20, 1e+21], "seebeck_coefficient_microvolt_per_K": {"300 K": [496, 307, 144, 49], "600 K": [618, 422, 235, 94], "900 K": [430, 485, 296, 132]}, "seebeck_coefficient_with_scattering_by_density_of_states_microvolt_per_K": {"300 K": [341, 168, 75, 10], "600 K": [484, 306, 142, 32], "900 K": [-440, 286, 199, 63]}, "seebeck_coefficient_by_axis_microvolt_per_K": {"a": {"300 K": [493, 305, 144, 50], "600 K": [618, 422, 236, 100], "900 K": [447, 490, 300, 141]}, "c": {"300 K": [508, 314, 145, 47], "600 K": [618, 422, 233, 76], "900 K": [378, 472, 282, 104]}}, "conductivity_over_relaxation_time_1e18_per_ohm_m_s": {"300 K": [0.048, 0.47, 4.3, 32], "600 K": [0.04, 0.4, 3.8, 30], "900 K": [0.044, 0.34, 3.3, 27]}, "conductivity_over_relaxation_time_by_axis_1e18_per_ohm_m_s": {"a": {"300 K": [0.055, 0.53, 4.9, 35], "600 K": [0.045, 0.45, 4.3, 34], "900 K": [0.05, 0.39, 3.8, 32]}, "c": {"300 K": [0.034, 0.34, 3.2, 26], "600 K": [0.03, 0.3, 2.9, 22], "900 K": [0.034, 0.25, 2.4, 18]}}, "undoped_seebeck_coefficient_microvolt_per_K": {"600 K": -447, "900 K": -297}, "undoped_seebeck_coefficient_with_scattering_by_density_of_states_microvolt_per_K": {"600 K": -642, "900 K": -418}, "undoped_seebeck_coefficient_by_axis_microvolt_per_K": {"a": {"600 K": -432, "900 K": -284}, "c": {"600 K": -483, "900 K": -330}}, "undoped_conductivity_over_relaxation_time_1e18_per_ohm_m_s": {"600 K": 0.0021, "900 K": 0.049}, "undoped_conductivity_over_relaxation_time_by_axis_1e18_per_ohm_m_s": {"a": {"600 K": 0.0022, "900 K": 0.052}, "c": {"600 K": 0.0018, "900 K": 0.042}}, "undoped_carriers_of_each_sign_per_cm3": {"600 K": 7900000000000000.0, "900 K": 2.1e+17}, "fermi_level_below_the_valence_band_top_eV": {"300 K": [-0.07, 0.0, 0.08, 0.25], "600 K": [-0.22, -0.1, 0.04, 0.24], "900 K": [-0.39, -0.22, -0.03, 0.21]}, "conductivity_mass_in_electron_masses": {"300 K": [0.59, 0.6, 0.65, 0.88], "600 K": [0.7, 0.71, 0.74, 0.94], "900 K": [0.82, 0.82, 0.85, 1.0]}, "seebeck_mass_in_electron_masses": {"300 K": [1.0, 1.1, 1.2, 1.7], "600 K": [1.3, 1.3, 1.4, 1.7], "900 K": [1.5, 1.5, 1.5, 1.7]}, "highest_power_factor_over_relaxation_time_1e10_W_per_m_K2_s": {"300 K": 9.3, "600 K": 28, "900 K": 48}, "doping_at_that_power_factor_per_cm3": {"300 K": 2e+20, "600 K": 5e+20, "900 K": 8e+20}, "seebeck_coefficient_at_that_power_factor_microvolt_per_K": {"300 K": 114, "600 K": 127, "900 K": 144}, "gap_of_these_bands_eV": 0.77}, "structure": {"cell": {"a": 4.153, "c": 17.762}, "sites": [["Ag", "2a", 0, 0, 0], ["In", "4e", 0, 0, 0.3378], ["As", "2c", 0, 0.5, 0.25], ["S", "4f", 0, 0.5, 0.5826]], "relaxed_in": "r²SCAN+rVV10", "starting_structure": "a calculated one, made by putting other elements into a structure from the Materials Project or the Crystallography Open Database and relaxing it with the learned potential PET-OMat"}, "ground_state": {"method": "r²SCAN+rVV10", "program": "dft", "energy_above_hull_meV_per_atom": 54, "magnetic_order": "none"}, "notes_on_the_results": {"notes": ["The bands are r²SCAN's, corrected by a fit to HSE06's own levels at 42 k-points. Near the edges the fit misses a point that is left out of it by about 6 meV, on average.", "The bands have a gap of 0.77 eV, against a gap of 0.26 eV in r²SCAN with spin–orbit coupling.", "Within 0.3 eV of their top, the valence bands have maxima at Γ (one valley), at Γ (one valley, 0.06 eV lower) and at Γ (one valley, 0.30 eV lower).", "The sums count the calculated bands' states within 1.2 eV of the band edges, with BoltzTraP2's limit on the Fermi function's argument (fd._FD_XMAX) set to 60. For the second set, our script finds the mean squared velocity at each energy in bins of 0.005 meV, on up to eight randomly shifted k-meshes.", "BoltzTraP2 interpolated the bands from 373 k-points that symmetry leaves distinct, and misses further points near the edges by about 1 meV. The crystal's lattice planes lie up to 8.9 Å apart, so each k-point near a band edge was put on a line of 12 across the zone, at right angles to those planes. As a check, the sums were repeated with lines of half as many, and with a Fourier series that is smoother from one line to the next, each time with other random shifts. That changes the given tables of Seebeck coefficients and conductivities by 2% or less, with a coefficient's size taken as at least 86 μV/K and at most 500.", "The undoped crystal's own electrons and holes change the coefficient by 10 μV/K or more up to 10¹⁸ per cm³ at 900 K, and the second set's often at heavier doping and lower temperature too. Those values hang on the gap, and on giving electrons and holes the same relaxation time.", "The undoped values hang on the gap, and the coefficient above all on the assumption that electrons and holes have the same relaxation time. At 600 K they hold only for a perfect crystal, since a real one's defects can outnumber so few carriers. At 300 K so few carriers cross the gap that they aren't given."]}, "run_times": {"this_property": ["r²SCAN single point, 2 runs (6 atoms): 6 s (64 k-points) and 10 s (243 k-points) on 4 vCPUs (Intel Xeon).", "r²SCAN single point with band energies, 3 runs (6 atoms, 144 k-points): from 9 s (bands at 3 k-points) to 32 s (bands at 87 k-points) on 4 vCPUs, summing to 57 s.", "r²SCAN+SOC single point with band energies, 5 runs (6 atoms, 147 k-points): from 13 s (bands at 30 k-points) to 75 s (bands at 117 k-points) on 16 vCPUs, summing to 2.8 min.", "r²SCAN+SOC single point with band energies, 3 runs (6 atoms, 147 k-points): from 19 s (bands at 4 k-points) to 26 s (bands at 15 k-points) on 4 vCPUs (AMD EPYC), summing to 70 s.", "Gaussian-process model of a hybrid's correction to the bands, 3 runs: 1 to 2 s each on 4 vCPUs (AMD EPYC), summing to 4 s.", "HSE06+SOC single point with band energies, 2 runs (6 atoms, 75 k-points, light settings): 2.0 min (bands at 12 k-points) and 2.2 min (bands at 18 k-points) on 16 vCPUs (AMD EPYC).", "BoltzTraP2, band interpolation and Boltzmann transport, 3 runs (6 atoms, 10 bands): from 18 s (373 irreducible k-points) to 34 s (298 irreducible k-points) on 4 vCPUs (AMD EPYC), summing to 85 s.", "BoltzTraP2, band interpolation and search for valleys (6 atoms, 10 bands, 146 irreducible k-points): 17 s on 4 vCPUs (AMD EPYC).", "Together these used 2.1 vCPU-hours."]}}